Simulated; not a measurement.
{"formula": "AlVO4", "space_group": "C2/m", "property": "point defect", "of": {"defect": "interstitial H"}, "method": {"name": "r²SCAN supercell at one k-point, searched from several starting structures in PBEsol, corrected for its size, and set against HSE06's band edges", "program": "VASP 6.6.1, with our DFT code for the band edges and the permittivity, our DFT code for the search for higher spins, and pydefect 0.10.1 for the correction"}, "notes": ["Charges from +1 to −1 were calculated, in a supercell of 96 atoms whose images lie 9.6 Å apart. There, at one mean-value k-point, away from Γ, VASP relaxed ten defect structures with PBEsol, and then, with r²SCAN, the best at each charge that the defect held. A relaxation stops, often at its first step in the second functional, once it is predicted to gain under 4 meV more in the first or 8 meV in the second, and that gain is counted. One that runs out of steps may have up to 50 meV left. The size correction (after Kumagai and Oba) uses a static permittivity of 11 to 32 by axis.", "Only its likeliest places were calculated, so a lower one may have been missed. Only the nearest neighbours are listed, so longer bonds may be left out. In such a compound of V, HSE06's gap may be too wide as well as too narrow, and the levels' depths err with it. The edges' error also passes into the formation energies of charged states, and of those with a shallow or localised carrier.", "The remaining notes are on the crystal's structure and ground state.", "In our tests on thirteen oxides of pentavalent V, the gap in r²SCAN was from 13% narrower than the measured one to 30% wider, and more often wider."], "caution": "The crystal's structure or ground state is in some doubt; see the notes after the results.", "values": {"host_band_gap_eV": 3.87, "stable_charges": null, "transition_levels": [{"charges": "+1/0", "above_valence_band_eV": 2.62, "below_conduction_band_eV": 1.26}], "formation_energy_with_fermi_level_at_valence_band_top_eV": {"+1": -2.19, "0": 0.43}, "formation_energy_with_fermi_level_in_mid_gap_eV": -0.25, "growth_for_these_energies": {"favours_the_defect": "most", "chemical_potentials_from_elements_at_0_K_eV": {"H": -0.81}, "in_equilibrium_with": ["solid Al₂O₃ from the Materials Project", "solid V₆O₁₃ from the Materials Project", "solid AlO(OH) from the Materials Project"]}, "unpaired_electrons": {"+1": 0, "0": 1}, "capture_of_a_carrier": {"charge_before": 0, "captures": "hole", "zero_phonon_line_eV": 2.62, "relaxation_energy_eV": null, "mean_phonon_energy_meV": null, "huang_rhys_factor": null, "classical_barrier_to_nonradiative_capture_eV": null, "emission_peak_if_radiative_eV": null, "emission_width_at_300_K_eV": null}}, "structure": {"cell": {"a": 11.665, "b": 3.601, "c": 6.372, "beta": 107.87}, "sites": [["Al", "4i", 0.2053, 0, 0.3179], ["V", "4i", 0.1012, 0, 0.7386], ["O", "4i", 0.0515, 0, 0.3465], ["O", "4i", 0.1405, 0, 0.0088], ["O", "4i", 0.2616, 0, 0.6476], ["O", "4i", 0.3667, 0, 0.3027]], "relaxed_in": "r²SCAN", "starting_structure": "a calculated one from the Alexandria database"}, "ground_state": {"method": "r²SCAN", "program": "our DFT code", "energy_above_hull_meV_per_atom": 11, "magnetic_order": "none"}, "notes_on_the_results": {"notes": ["Aligned by the mean electrostatic potential, HSE06's valence-band top lies 0.72 eV below r²SCAN's, and its conduction-band bottom 0.48 eV above r²SCAN's, whose gap is 2.68 eV with the supercell's settings. Unless it is said below, a deep level stays put while those edges move, so its depth changes by that edge's shift.", "At a charge of +1, it has 1 O at 0.99 Å. At a charge of 0, with one unpaired electron and 68% of the atoms' spin on one V, it has 1 O at 0.98 Å.", "From H₂ gas at 1000 K and 1 bar, whatever else that would form, H⁺ costs −2.28 eV with the Fermi level at the valence-band top.", "Where a closed shell's last filled and first empty orbitals lay close in energy and were at least partly localised, our DFT code relaxed it in r²SCAN both without spin and as a triplet. For the charge of −1, where they lay 0.04 eV apart, the triplet puts an electron into the conduction band, and so isn't counted as a state of the defect; its total energy is 0.47 eV lower than the closed shell's. With the true, wider gap the defect might hold such a triplet, so the spin at −1 is unsure in r²SCAN. No state with opposed spins and no net moment was sought.", "For the charge of −1 the higher spin is passed over only for how its spread carriers are counted. With the true, wider gap the defect might hold them otherwise than in r²SCAN, and that spin might then be the lower. So the energy at a charge of −1 turns on that, and isn't settled. That leaves the list of stable charges unsettled.", "At a charge of 0 the defect can capture a hole from the valence-band top, which frees 2.62 eV. The energy that the atoms then give to phonons is too sensitive to the small forces that were left on the initial structure, so it isn't given, and nor is what follows from it. Any error in HSE06's gap passes into these energies. The hole is taken from its band's edge, though by this method it first traps itself in this crystal, by 0.50 eV, which would lower the zero-phonon line by as much.", "This method gives each carrier all of its band edge's move from r²SCAN to HSE06, or none of it, though a carrier may really take a part. Carriers in a wide orbital are given all of it, which raises the calculated state by 1.0 eV at a charge of −1, and may be too much. So the energy at a charge of −1 turns on that, and isn't settled.", "These numbers aren't settled, and are only for information. The charges that came out stable are +1 and 0. With the Fermi level at the valence-band top, the formation energy came out at 5.01 eV at a charge of −1.", "H₂ and O₂ are taken as no richer than at 1000 K and 1 bar, and all else is at 0 K. Steam and hydrogen's other gaseous compounds are counted only as solids at 0 K, so in a crystal that hydrogen reduces easily the true formation energy is higher. With the Fermi level less than 2.19 eV above the valence-band top its energy is below zero, so it would form until it had pushed the Fermi level back.", "The remaining notes are on the crystal's structure and ground state.", "The crystal lies 11 meV per atom above another structure of this formula, one from the Materials Project in space group P-1."], "on_the_method": {"known_error": "This sort of defect wasn't checked systematically, but donors' levels deeper than 0.1 eV were 0.4 eV from measured ones on average, and anion vacancies' 0.6 eV; formation energies were 0.5 eV off for Schottky and Frenkel pairs, nearly all in halides, and a like calculation of neutral oxygen vacancies was 0.8 eV off."}}, "run_times": {"this_property": ["Our DFT code, r²SCAN single point (12 atoms, 80 k-points): 7 s on 4 vCPUs (Intel Xeon).", "Our DFT code, HSE06 single point with band energies (12 atoms, 80 k-points, bands at 8 k-points): 76 s on 16 vCPUs (Intel Xeon).", "Our DFT code, r²SCAN single point with band energies (12 atoms, 196 k-points, bands at 4 k-points): 13 s on 4 vCPUs (Intel Xeon).", "Our DFT code, r²SCAN DFPT Γ-point phonons, permittivity and Born charges with their ground state (12 atoms, 120 k-points, further k-points of its own for the field's response): 20 s on 16 vCPUs (AMD EPYC).", "pydefect, finite-size charge corrections, 13 runs: 2 to 4 s each on 4 vCPUs, summing to 31 s.", "Our DFT code, r²SCAN relaxation of a supercell's atoms, to compare its spins, 2 runs (97 atoms, 1 k-point): 4.3 min (4 steps) and 9.3 min (spin-polarised, 5 steps) on 4 vCPUs (Intel Xeon).", "Its runs, timed or not, include those on the perfect crystal, and any on an element, but not those behind its hull of competing phases."]}}